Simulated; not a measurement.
{"material": "amorphous SiO₂/largely crystalline HfO₂ with an oxide layer of 50% Al and 50% Ti, at 3.6×10¹⁴ cations/cm²", "family": "thinner and thicker dipole layers between amorphous silica and largely crystalline hafnia", "design": {"dopant": "Al", "codopant": "Ti", "share": 50, "cations": 4}, "added_cations_1e14_per_cm2": {"Al": 1.81, "Ti": 1.81}, "method": "Learned potentials made this structure. NEP89 quenched the two films, and PET-MAD relaxed them, and then, with every mass set to 25 u, melted the middle of the stack at 5000 K, held it at 3200 K for 4.5 ps, cooled it to 1400 K in 9 ps and then to 100 K, and relaxed it. r²SCAN at 500 eV (PAW, Γ point, dipole correction) then relaxed it for up to 12 steps, towards 0.12 eV/Å. Atoms tagged 0 stayed where the potentials put them, and those tagged 2 moved as one body. The undoped stacks' and crystalline oxides' values were calculated beforehand in the DFT code, with the same PAW files. A threshold shift is the vacuum step of a blank, which is the same stack with a layer of HfO₂, less this stack's. The blank's layer has as many cations as this one. What HSE06 adds to the blank is taken from a blank with eight. No cell was tested for whether bonds still join the silica to the hafnia.", "check_against_measurements": "At this dose the method failed its check. With La, Al and Y, mean shifts from the blank were 0.165 V off, where predicting no shift gives 0.166, though the three came out in the measured order. From the stack with no layer, which wasn't the check's zero, they were 0.05 V off. The measured values were interpolated or scaled from other doses, and the other elements and quantities are unchecked at this one. Measured with Al alone, in other stacks: +40 mV for each 10¹⁴/cm² (Suarez-Segovia et al., IEEE Electron Device Letters), and +0.12 V for 0.56 nm of its oxide (Zheng et al., IEEE Transactions on Electron Devices, 2022). Measured with Ti alone, in other stacks: about +0.25 V for 1 nm of its oxide (Maeng et al., Applied Physics Letters 96, 082905, 2010).", "limits": "There is no silicon channel, gate metal or fixed charge, and the layer was put at the interface by hand. The potentials have no explicit long-range electrostatics. PET-MAD's energies favour large dipoles more than r²SCAN's do, so it probably exaggerates differences between layers. The slab's free faces can set its gap. The melt's height is fixed by an assumed volume for each oxide, which the added thickness mostly repeats.", "note": "This is one small glass. Its step scatters from glass to glass by 0.6 to 1.2 V, depending on the layer, so only the mean of many is a prediction. A state's shares are as the DFT code divides it among the atoms, and another division would give other shares.", "zero_of_the_shifts": "The blank only adds HfO₂ to HfO₂, which should shift nothing, yet its vacuum step lies 0.21 ± 0.05 V from that of the stack with no layer, for an unknown cause. So the zero of these shifts is unsure by about that much, and those from the blank were mostly more negative than the measured ones.", "threshold_shift_of_all_cells_V": {"mean": 0.027, "standard_error": 0.071, "cells": 127, "mean_from_the_stack_with_no_layer": 0.244}, "r2SCAN": {"vacuum_step_hafnia_less_silica_eV": -2.265, "slab_gap_eV": 4.376, "highest_filled_state_shares": {"Si": 0.01, "O": 0.94, "Hf": 0.03, "Ti": 0.02, "Al": 0.0}, "lowest_empty_state_shares": {"Si": 0.0, "O": 0.32, "Hf": 0.38, "Ti": 0.29, "Al": 0.0}, "threshold_shift_V": 1.103, "largest_force_left_eV_per_angstrom": 0.11, "dopants": {"Al": {"effective_coordination_number": 4.72, "oxygen_bond_angstrom": 1.851, "share_of_its_oxygens_on_Si": 0.2, "share_of_its_oxygens_on_Hf": 1.0}, "Ti": {"effective_coordination_number": 3.91, "oxygen_bond_angstrom": 1.827, "share_of_its_oxygens_on_Si": 0.62, "share_of_its_oxygens_on_Hf": 0.38}}, "Si_O_Si_bridges": 40, "oxygens_on_one_Si": 16, "O_O_bonds": 0}, "structure_from_the_learned_potentials": {"cell_angstrom": [10.5, 10.5, 28.0], "elements": "Si Si O O Si O O Si O Si Si Si O O O O Si Si O O O O Si O O O O O Si O Si O O O O O Si O Si O Si O O O O O O O O O Si O Si Si Si Si O Si O O O O O Si Si O O O O O O Si O Hf O Hf O O O O O O O O O Hf O Hf Hf O O O O O O Hf Hf O Hf Hf O O O O O O Hf Hf O Hf Hf Hf O O Hf O Hf O O Hf O Hf O O Hf Hf O Hf O O O O O O Hf O O O O Hf O Hf O O O Ti O O O O Al O O Al Ti", "tags": "01100001000110100010110101011010010101101011100000010111000111101101010122212111112121121221121211112112222111212221222222221211222111221122111111111111111", "positions_angstrom": [[4.136, 7.156, 6.488], [2.445, 10.032, 14.823], [6.267, 4.02, 13.46], [8.192, 3.64, 8.807], [0.783, 10.255, 6.14], [3.46, 0.611, 9.173], [5.888, 6.121, 8.707], [4.624, 10.349, 12.803], [10.328, 5.417, 8.085], [1.398, 2.364, 6.634], [1.23, 7.497, 6.06], [6.54, 7.934, 12.574], [7.46, 7.545, 11.286], [1.045, 3.868, 6.21], [3.304, 2.609, 10.679], [9.166, 0.664, 9.006], [3.33, 0.616, 7.565], [4.938, 7.411, 9.104], [1.432, 9.258, 13.848], [4.761, 0.127, 7.026], [2.609, 5.032, 10.414], [7.475, 8.505, 13.769], [5.347, 4.935, 7.685], [3.392, 0.228, 11.787], [4.253, 4.158, 8.594], [5.479, 9.108, 12.21], [7.31, 9.97, 7.241], [1.323, 7.06, 10.031], [8.877, 6.785, 11.039], [4.71, 5.647, 6.369], [8.614, 3.652, 10.359], [0.608, 2.029, 8.015], [0.932, 1.259, 5.505], [1.175, 0.899, 10.352], [3.703, 7.352, 8.047], [5.77, 6.563, 12.958], [5.804, 9.42, 7.31], [4.962, 4.549, 11.297], [2.398, 2.094, 15.896], [8.168, 1.87, 6.86], [10.483, 1.574, 9.453], [9.794, 10.191, 6.737], [4.91, 9.187, 17.169], [3.789, 1.754, 16.751], [10.024, 2.835, 10.363], [0.265, 6.257, 5.616], [1.03, 7.616, 7.689], [5.348, 8.243, 6.242], [2.071, 10.156, 7.159], [5.714, 8.797, 8.813], [7.937, 3.423, 7.233], [7.572, 2.788, 11.265], [8.584, 0.428, 7.484], [2.794, 1.08, 10.549], [3.847, 4.046, 10.203], [2.634, 6.594, 10.832], [6.418, 3.913, 7.056], [10.377, 4.962, 6.523], [2.784, 7.264, 5.632], [4.109, 7.257, 10.488], [3.984, 9.887, 14.251], [8.716, 5.15, 10.957], [6.403, 2.43, 17.362], [0.256, 6.779, 8.854], [5.191, 5.067, 12.844], [5.624, 1.133, 12.978], [2.973, 2.084, 6.936], [9.382, 7.276, 9.562], [0.846, 8.879, 5.289], [9.9, 7.136, 12.237], [8.918, 4.305, 6.278], [8.604, 1.454, 15.424], [3.538, 0.28, 22.647], [10.158, 7.278, 21.183], [6.024, 2.028, 20.883], [8.364, 5.618, 18.607], [6.021, 5.527, 20.89], [7.302, 7.363, 18.924], [7.556, 8.465, 16.76], [7.3, 3.896, 19.064], [6.754, 5.475, 17.243], [2.049, 0.09, 18.867], [0.772, 9.026, 20.891], [8.266, 2.323, 14.118], [0.77, 5.529, 20.896], [0.48, 7.116, 16.945], [1.619, 5.466, 17.37], [2.245, 2.029, 22.275], [5.813, 0.537, 17.187], [8.786, 3.777, 22.652], [8.747, 2.033, 20.688], [4.586, 6.9, 15.731], [7.331, 0.222, 18.495], [3.5, 2.035, 20.691], [7.287, 0.477, 15.734], [10.157, 3.778, 21.18], [3.041, 1.871, 18.713], [4.624, 0.469, 19.004], [0.889, 7.422, 13.54], [8.244, 2.155, 18.619], [6.022, 9.027, 20.888], [10.12, 9.121, 17.183], [9.827, 3.65, 18.996], [3.498, 9.026, 20.694], [3.536, 3.777, 22.65], [8.744, 5.527, 20.695], [2.244, 5.527, 22.28], [3.359, 9.038, 18.482], [4.558, 7.153, 18.894], [8.584, 8.986, 18.592], [2.243, 9.026, 22.278], [0.488, 3.806, 17.33], [8.786, 0.28, 22.642], [8.785, 7.278, 22.653], [7.492, 9.026, 22.276], [9.684, 5.441, 17.016], [10.16, 0.278, 21.175], [6.345, 3.776, 22.701], [3.495, 5.527, 20.693], [7.494, 2.029, 22.272], [3.535, 7.277, 22.648], [4.91, 0.278, 21.177], [6.347, 0.28, 22.701], [1.095, 3.776, 22.707], [3.16, 5.389, 18.628], [7.492, 5.526, 22.278], [9.12, 2.361, 16.72], [5.887, 7.32, 17.246], [1.097, 0.279, 22.701], [1.095, 7.28, 22.711], [6.344, 7.278, 22.704], [2.007, 3.603, 18.8], [9.687, 0.304, 15.087], [2.053, 7.621, 18.26], [4.907, 3.777, 21.176], [8.746, 9.024, 20.693], [4.575, 3.742, 19.116], [9.864, 7.236, 18.94], [0.772, 2.03, 20.888], [4.907, 7.276, 21.177], [9.872, 0.382, 18.953], [8.662, 9.063, 15.213], [9.967, 7.575, 15.128], [1.808, 6.637, 15.21], [4.225, 4.795, 17.022], [6.906, 2.456, 12.914], [1.991, 3.624, 15.694], [1.252, 1.718, 17.114], [2.171, 9.716, 16.425], [2.385, 6.847, 12.384], [0.696, 0.022, 17.65], [3.908, 4.927, 13.836], [2.204, 1.152, 14.635], [5.839, 4.034, 17.847], [3.4, 5.608, 15.435]]}, "structure_after_r2SCAN": {"cell_angstrom": [10.5, 10.5, 28.0], "elements": "Si Si O O Si O O Si O Si Si Si O O O O Si Si O O O O Si O O O O O Si O Si O O O O O Si O Si O Si O O O O O O O O O Si O Si Si Si Si O Si O O O O O Si Si O O O O O O Si O Hf O Hf O O O O O O O O O Hf O Hf Hf O O O O O O Hf Hf O Hf Hf O O O O O O Hf Hf O Hf Hf Hf O O Hf O Hf O O Hf O Hf O O Hf Hf O Hf O O O O O O Hf O O O O Hf O Hf O O O Ti O O O O Al O O Al Ti", "tags": "01100001000110100010110101011010010101101011100000010111000111101101010122212111112121121221121211112112222111212221222222221211222111221122111111111111111", "positions_angstrom": [[4.136, 7.156, 6.488], [2.326, 9.938, 14.692], [6.244, 3.984, 13.432], [8.192, 3.64, 8.807], [0.783, 10.255, 6.14], [3.46, 0.611, 9.173], [5.888, 6.121, 8.707], [4.554, 10.303, 12.752], [10.328, 5.417, 8.085], [1.398, 2.364, 6.634], [1.23, 7.497, 6.06], [6.423, 7.855, 12.474], [7.331, 7.454, 11.183], [1.045, 3.868, 6.21], [3.223, 2.601, 10.662], [9.166, 0.664, 9.006], [3.33, 0.616, 7.565], [4.938, 7.411, 9.104], [1.355, 9.138, 13.704], [4.761, 0.127, 7.026], [2.589, 5.031, 10.364], [7.379, 8.405, 13.652], [5.347, 4.935, 7.685], [3.323, 0.199, 11.763], [4.253, 4.158, 8.594], [5.386, 9.057, 12.146], [7.31, 9.97, 7.241], [1.301, 7.079, 10.044], [8.787, 6.752, 10.96], [4.71, 5.647, 6.369], [8.603, 3.622, 10.349], [0.608, 2.029, 8.015], [0.932, 1.259, 5.505], [1.142, 0.858, 10.335], [3.703, 7.352, 8.047], [5.642, 6.506, 12.91], [5.804, 9.42, 7.31], [4.95, 4.476, 11.248], [2.21, 1.97, 15.741], [8.168, 1.87, 6.86], [10.475, 1.57, 9.445], [9.794, 10.191, 6.737], [4.74, 9.018, 17.024], [3.596, 1.616, 16.588], [10.019, 2.824, 10.371], [0.265, 6.257, 5.616], [1.03, 7.616, 7.689], [5.348, 8.243, 6.242], [2.071, 10.156, 7.159], [5.714, 8.797, 8.813], [7.937, 3.423, 7.233], [7.533, 2.74, 11.205], [8.584, 0.428, 7.484], [2.749, 1.065, 10.527], [3.806, 4.017, 10.172], [2.622, 6.58, 10.809], [6.418, 3.913, 7.056], [10.377, 4.962, 6.523], [2.784, 7.264, 5.632], [4.095, 7.246, 10.481], [3.902, 9.848, 14.204], [8.676, 5.117, 10.942], [6.204, 2.252, 17.203], [0.256, 6.779, 8.854], [5.138, 4.984, 12.792], [5.556, 1.081, 12.927], [2.973, 2.084, 6.936], [9.348, 7.262, 9.516], [0.846, 8.879, 5.289], [9.789, 7.132, 12.16], [8.918, 4.305, 6.278], [8.49, 1.3, 15.292], [3.325, 0.101, 22.483], [9.945, 7.099, 21.02], [5.811, 1.849, 20.72], [8.163, 5.443, 18.446], [5.808, 5.348, 20.727], [7.105, 7.2, 18.775], [7.399, 8.301, 16.606], [7.094, 3.725, 18.9], [6.546, 5.31, 17.094], [1.85, -0.08, 18.72], [0.559, 8.847, 20.728], [8.207, 2.186, 13.986], [0.557, 5.35, 20.733], [0.299, 6.932, 16.796], [1.42, 5.294, 17.262], [2.032, 1.85, 22.112], [5.64, 0.363, 17.008], [8.573, 3.598, 22.488], [8.534, 1.854, 20.524], [4.395, 6.727, 15.62], [7.135, 0.047, 18.34], [3.287, 1.856, 20.528], [7.18, 0.326, 15.602], [9.944, 3.599, 21.017], [2.844, 1.696, 18.55], [4.434, 0.307, 18.83], [0.794, 7.314, 13.427], [8.036, 1.985, 18.469], [5.809, 8.848, 20.724], [9.956, 8.953, 17.05], [9.622, 3.488, 18.855], [3.285, 8.847, 20.531], [3.323, 3.598, 22.486], [8.531, 5.348, 20.532], [2.031, 5.348, 22.116], [3.169, 8.878, 18.314], [4.364, 6.98, 18.737], [8.401, 8.823, 18.437], [2.03, 8.847, 22.115], [0.298, 3.638, 17.202], [8.573, 0.101, 22.478], [8.572, 7.099, 22.49], [7.28, 8.847, 22.112], [9.49, 5.272, 16.867], [9.948, 0.099, 21.011], [6.132, 3.598, 22.538], [3.282, 5.348, 20.53], [7.282, 1.85, 22.108], [3.322, 7.098, 22.485], [4.697, 0.099, 21.014], [6.134, 0.101, 22.538], [0.882, 3.597, 22.544], [2.986, 5.208, 18.466], [7.28, 5.347, 22.115], [8.946, 2.218, 16.596], [5.722, 7.173, 17.108], [0.884, 0.1, 22.538], [0.882, 7.101, 22.548], [6.132, 7.099, 22.54], [1.819, 3.425, 18.662], [9.596, 0.161, 14.996], [1.864, 7.479, 18.08], [4.694, 3.598, 21.012], [8.534, 8.845, 20.53], [4.389, 3.577, 18.957], [9.661, 7.059, 18.791], [0.56, 1.851, 20.724], [4.694, 7.097, 21.014], [9.681, 0.213, 18.791], [8.548, 8.932, 15.097], [9.845, 7.442, 14.987], [1.634, 6.45, 15.099], [4.028, 4.577, 16.855], [6.834, 2.408, 12.829], [1.79, 3.496, 15.557], [1.068, 1.564, 16.954], [2.017, 9.599, 16.281], [2.365, 6.767, 12.371], [0.523, -0.14, 17.482], [3.813, 4.76, 13.714], [2.021, 1.04, 14.472], [5.64, 3.859, 17.671], [3.229, 5.431, 15.287]]}, "run_times": ["melt and quench of 2 cells with the learned potential PET-MAD, 64 runs (155 atoms): 1,878 to 4,129 s each on 4 vCPUs (AMD EPYC, Intel Xeon).", "r²SCAN relaxation, 128 runs (155 atoms): 105 to 705 s each on 16 vCPUs (AMD EPYC, Intel Xeon).", "HSE06 single point, 4 runs (155 atoms): 358 to 824 s each on 16 vCPUs (AMD EPYC, Intel Xeon)."]}